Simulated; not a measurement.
{"formula": "TlHgCl3", "space_group": "Pnma", "property": "cell", "units": {"volume": "Å³ per atom", "a": "Å", "b": "Å", "c": "Å"}, "notes": ["A calculated cell leaves out zero-point and thermal expansion, unless its method names them.", "The starting structure is a calculated one from the Materials Project, with 20 atoms in the primitive cell.", "A method without structure_from relaxed the crystal itself. Its time sums all of its runs on this crystal, with any search of magnetic orders. A method with structure_from starts from that ground state, whose runs its time leaves out, and so does one with relaxed_again_from, which then relaxes the crystal by its own method. Runs on elements and free atoms, which many crystals share, are mostly left out too. Machines differ, so like runs' times can differ severalfold. K-points are counted before symmetry."], "caution": "Some of these results are doubtful; see the notes after them.", "calculated": {"the local density approximation": [{"method": "LDA", "program": "our DFT code", "values": {"volume": 24.64, "a": 8.645, "b": 4.104, "c": 13.893}, "vCPU_hours": 0.17, "longest_run": "Our DFT code, LDA relaxation (20 atoms, 16 k-points, 9 steps): 17 s on 4 vCPUs (AMD EPYC)"}], "GGAs": [{"method": "AM05", "program": "VASP 6.6.1", "caution": "Some of these results are doubtful; see the notes after them.", "values": {"volume": 32.51, "a": 10.037, "b": 4.489, "c": 14.434}}, {"method": "BLYP", "program": "our DFT code", "caution": "Some of these results are doubtful; see the notes after them.", "values": {"volume": 38.87, "a": 10.805, "b": 4.735, "c": 15.195}, "vCPU_hours": 0.23, "longest_run": "Our DFT code, BLYP relaxation (20 atoms, 16 k-points, 12 steps): 35 s on 4 vCPUs (AMD EPYC)"}, {"method": "PBE", "program": "VASP 6.6.1", "caution": "Some of these results are doubtful; see the notes after them.", "values": {"volume": 32.84, "a": 10.109, "b": 4.541, "c": 14.307}}, {"method": "PBE", "program": "our DFT code", "caution": "Some of these results are doubtful; see the notes after them.", "values": {"volume": 32.74, "a": 10.09, "b": 4.536, "c": 14.309}, "vCPU_hours": 0.17, "longest_run": "Our DFT code, PBE relaxation (20 atoms, 16 k-points, 11 steps): 26 s on 4 vCPUs (AMD EPYC)"}, {"method": "PBEsol", "program": "our DFT code", "values": {"volume": 27.21, "a": 9.125, "b": 4.294, "c": 13.888}, "vCPU_hours": 0.21, "longest_run": "Our DFT code, PBEsol relaxation (20 atoms, 16 k-points, 9 steps): 20 s on 4 vCPUs (AMD EPYC)"}, {"method": "PBEsol", "program": "VASP 6.6.1", "values": {"volume": 27.28, "a": 9.146, "b": 4.302, "c": 13.87}}, {"method": "revPBE", "program": "our DFT code", "caution": "Some of these results are doubtful; see the notes after them.", "values": {"volume": 43.6, "a": 11.251, "b": 4.831, "c": 16.041}, "vCPU_hours": 0.26, "longest_run": "Our DFT code, revPBE relaxation (20 atoms, 16 k-points, 13 steps): 44 s on 4 vCPUs (AMD EPYC)"}, {"method": "RPBE", "program": "our DFT code", "caution": "Some of these results are doubtful; see the notes after them.", "values": {"volume": 43.62, "a": 11.516, "b": 4.875, "c": 15.539}, "vCPU_hours": 0.19, "longest_run": "Our DFT code, RPBE relaxation (20 atoms, 16 k-points, 12 steps): 41 s on 4 vCPUs (AMD EPYC)"}], "GGAs with dispersion forces": [{"method": "BEEF-vdW", "program": "VASP 6.6.1", "values": {"volume": 33.53, "a": 10.115, "b": 4.591, "c": 14.444}}, {"method": "optB86b-vdW", "program": "VASP 6.6.1", "values": {"volume": 27.41, "a": 9.024, "b": 4.314, "c": 14.083}}, {"method": "optB88-vdW", "program": "VASP 6.6.1", "values": {"volume": 27.83, "a": 9.08, "b": 4.329, "c": 14.162}}, {"method": "PBE+D3", "program": "our DFT code", "caution": "Some of these results are doubtful; see the notes after them.", "values": {"volume": 28.25, "a": 9.201, "b": 4.342, "c": 14.141}, "vCPU_hours": 0.16, "longest_run": "Our DFT code, PBE+D3 relaxation (20 atoms, 16 k-points, 9 steps): 22 s on 4 vCPUs (AMD EPYC)"}, {"method": "rev-vdW-DF2", "program": "VASP 6.6.1", "values": {"volume": 27.75, "a": 9.099, "b": 4.332, "c": 14.079}}, {"method": "revPBE+D3", "program": "our DFT code", "caution": "Some of these results are doubtful; see the notes after them.", "values": {"volume": 30.84, "a": 9.373, "b": 4.425, "c": 14.874}, "vCPU_hours": 0.15, "longest_run": "Our DFT code, revPBE+D3 relaxation (20 atoms, 16 k-points, 9 steps): 22 s on 4 vCPUs (AMD EPYC)"}, {"method": "rVV10", "program": "VASP 6.6.1", "values": {"volume": 27.48, "a": 8.974, "b": 4.268, "c": 14.352}}, {"method": "vdW-DF-cx", "program": "VASP 6.6.1", "values": {"volume": 27.02, "a": 8.967, "b": 4.291, "c": 14.047}}, {"method": "vdW-DF2", "program": "VASP 6.6.1", "values": {"volume": 30.98, "a": 9.544, "b": 4.484, "c": 14.477}}, {"method": "vdW-DF3-opt2", "program": "VASP 6.6.1", "values": {"volume": 27.2, "a": 8.992, "b": 4.296, "c": 14.08}}], "meta-GGAs": [{"method": "LAK", "program": "VASP 6.6.1", "values": {"volume": 29.47, "a": 9.358, "b": 4.444, "c": 14.173}}, {"method": "MS2", "program": "VASP 6.6.1", "values": {"volume": 28.77, "a": 9.35, "b": 4.401, "c": 13.982}}, {"method": "revTPSS", "program": "VASP 6.6.1", "values": {"volume": 29.47, "a": 9.336, "b": 4.451, "c": 14.185}}, {"method": "r²SCAN", "program": "our DFT code", "values": {"volume": 28.53, "a": 9.26, "b": 4.381, "c": 14.069}, "vCPU_hours": 0.34, "longest_run": "Our DFT code, r²SCAN relaxation (20 atoms, 16 k-points, 10 steps): 20 s on 16 vCPUs (Intel Xeon)"}, {"method": "r²SCAN", "program": "VASP 6.6.1", "values": {"volume": 28.6, "a": 9.277, "b": 4.393, "c": 14.036}}, {"method": "r²SCAN", "program": "ABINIT 10.8.3", "values": {"volume": 28.29, "a": 9.191, "b": 4.362, "c": 14.116}}, {"method": "r²SCAN+D3", "program": "our DFT code", "caution": "Some of these results are doubtful; see the notes after them.", "values": {"volume": 27.63, "a": 9.06, "b": 4.314, "c": 14.138}, "vCPU_hours": 0.27, "longest_run": "Our DFT code, r²SCAN+D3 relaxation (20 atoms, 16 k-points, 10 steps): 20 s on 16 vCPUs (Intel Xeon)"}, {"method": "r²SCAN+D4", "program": "our DFT code", "values": {"volume": 28.04, "a": 9.106, "b": 4.322, "c": 14.246}, "vCPU_hours": 0.23, "longest_run": "Our DFT code, r²SCAN+D4 single point (20 atoms, 16 k-points, spin-polarised): 17 s on 4 vCPUs (AMD EPYC)"}, {"method": "r²SCAN+rVV10", "program": "our DFT code", "values": {"volume": 26.8, "a": 8.911, "b": 4.275, "c": 14.072}, "vCPU_hours": 0.34, "longest_run": "Our DFT code, r²SCAN+rVV10 single point (20 atoms, 16 k-points, spin-polarised): 31 s on 4 vCPUs (AMD EPYC)"}, {"method": "r²SCAN-L", "program": "VASP 6.6.1", "values": {"volume": 28.54, "a": 9.197, "b": 4.384, "c": 14.158}}, {"method": "SCAN", "program": "VASP 6.6.1", "values": {"volume": 28.21, "a": 9.265, "b": 4.381, "c": 13.898}}], "hybrid functionals": [{"method": "B3LYP", "program": "our DFT code", "caution": "Some of these results are doubtful; see the notes after them.", "values": {"volume": 35.54, "a": 10.462, "b": 4.635, "c": 14.657}, "vCPU_hours": 1.1, "longest_run": "Our DFT code, B3LYP relaxation (20 atoms, 6 k-points, 11 steps): 1.9 min on 16 vCPUs (AMD EPYC)"}, {"method": "HSE06", "program": "our DFT code", "values": {"volume": 31.64, "a": 9.88, "b": 4.493, "c": 14.254}, "vCPU_hours": 1.4, "longest_run": "Our DFT code, HSE06 relaxation (20 atoms, 6 k-points, 8 steps): 72 s on 16 vCPUs (Intel Xeon)"}, {"method": "HSE06", "program": "VASP 6.6.1", "values": {"volume": 31.65, "a": 9.895, "b": 4.491, "c": 14.244}}, {"method": "HSE06+D3", "program": "our DFT code", "caution": "Some of these results are doubtful; see the notes after them.", "values": {"volume": 27.75, "a": 9.125, "b": 4.304, "c": 14.132}, "vCPU_hours": 1.2, "longest_run": "Our DFT code, HSE06+D3 relaxation (20 atoms, 18 k-points, 9 steps): 2.5 min on 16 vCPUs (Intel Xeon)"}, {"method": "HSEsol", "program": "our DFT code", "values": {"volume": 27.63, "a": 9.194, "b": 4.317, "c": 13.924}, "vCPU_hours": 1.9, "longest_run": "Our DFT code, HSEsol relaxation (20 atoms, 6 k-points, 8 steps): 4.3 min on 16 vCPUs (AMD EPYC)"}, {"method": "PBE0", "program": "our DFT code", "values": {"volume": 31.42, "a": 9.83, "b": 4.485, "c": 14.253}, "vCPU_hours": 0.96, "longest_run": "Our DFT code, PBE0 relaxation (20 atoms, 6 k-points, 9 steps): 99 s on 16 vCPUs (AMD EPYC)"}, {"method": "r²SCAN0", "program": "our DFT code", "values": {"volume": 28.75, "a": 9.309, "b": 4.389, "c": 14.077}, "vCPU_hours": 0.73, "longest_run": "Our DFT code, r²SCAN0 relaxation (20 atoms, 6 k-points, 6 steps): 50 s on 16 vCPUs (AMD EPYC)"}, {"method": "r²SCANh", "program": "our DFT code", "values": {"volume": 28.63, "a": 9.287, "b": 4.385, "c": 14.063}, "vCPU_hours": 0.87, "longest_run": "Our DFT code, r²SCANh single point with band energies (20 atoms, 12 k-points, bands at 4 k-points): 45 s on 32 vCPUs (Intel Xeon)"}]}, "without_a_value": [{"methods": ["OFR2 in VASP"], "why": "Our set-up doesn't run it."}], "notes_on_the_results": {"notes_on_several_methods": [{"methods": ["AM05", "BLYP", "PBE", "revPBE", "RPBE", "B3LYP"], "note": "Its relaxation moved far from the starting structure, so its bonding may differ from the real crystal's."}, {"methods": ["PBE+D3", "revPBE+D3", "r²SCAN+D3", "HSE06+D3"], "note": "D3's coefficients change steeply with this crystal's size, which may have given it a false cell, energy, modulus or magnetic order."}]}}